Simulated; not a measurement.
{"film": "amorphous In–Ga–Zn oxide (In:Ga:Zn = 1:3:6)", "defect": "one added O", "method": "Plane-wave PAW DFT in our DFT code, at the one k-point (¼, ¼, ¼) and at the film's own fixed lattice. r²SCAN found the structures, with the middle of a smooth cutoff at 330 eV in the searches and then at 540 eV. HSE06, DD-PBE0 and HISS are single points at those structures, at 510 eV. DD-PBE0 has 1/ε∞ = 0.288 of exact exchange, by the film's calculated ε∞, and HISS is a double range-separated hybrid. An even number of electrons was relaxed without spin, and then tested for a lower magnetic state in r²SCAN, but in the hybrids only at a peroxide's saddles with a narrow gap. \"HSE06, relaxed\" is no single point, but has each structure converged again in HSE06. At each charge DFT relaxed starting structures about the site. Where a first round of those gave a form of the wanted sort, with an even number of electrons, a learned potential proposed more. The lowest form of that sort was taken, which needn't be the lowest in the cell. Where hops were searched, it then settled, step by step, into any lower minimum that it reaches with its charge kept, either over less than 0.2 eV or, if that minimum is no hop away, by a way no higher than its lowest hop. The film wasn't annealed about it. At −2 the added O is an oxide ion like the rest, and is taken to be the one that is left over when all O are matched to the perfect film's sites by the least movement. At 0 two O are bonded, as a peroxide. The first starts lay within about 3.5 Å of the chosen O, and were followed wherever they relaxed to. The charge −1, which has one hole within 4.2 Å of the added O, was searched from their forms. A single hole counts as trapped if two atoms have at least 0.45 of its spin in r²SCAN, by Hirshfeld's moments. r²SCAN tends to spread a hole, and to distort the film too little about it. It may find none where a hybrid would, and the hybrids' single points may bind one too weakly. That, or a missed form, would make the correlation energy U too low. So a hole was also relaxed in HSE06 directly, with the metals pushed back from one O near the defect, and the spin set there. It began from r²SCAN's lowest minimum, or from the form with no hole, and r²SCAN's starts may include its result. In \"HSE06, relaxed\", levels and comparisons between sites take the lower of the two forms, unless that hole went over 4.2 Å away. Where it's over 0.1 eV the lower, those comparisons leave out the other methods' values that involve this charge, as a film's means always do. They leave out those values in every method where HSE06's hole didn't stay at the defect, and r²SCAN's lies over 0.2 eV above one that spread or went elsewhere. A formation energy has the Fermi level at the same method's conduction edge, counts O from ½O₂ at rest, and has Kumagai and Oba's correction for a charge's images. A level (q/q′) is the Fermi level at which those charges' lowest forms tie. Unless they say otherwise, levels are counted from the same method's conduction edge in the perfect cell, with its atoms at rest, so a positive one is in the band. The valence edge is that cell's highest filled level, and a level under it means that the holes would rather be in the band. Two charges' forms may lie at different places, and what is calculated from both then includes the energy of that move. A site that has no such form, as one that traps nothing, has no value. Two sites that lead to one form count once. Each quantity is over the sites that have it in all the methods shown, if there are at least four, and a method that lacks over a fifth of its sites isn't shown. Any groups are by the metals about the defect's anion, or for a level or a filling about the O that was taken out.", "film's_making": "The film is modelled by 8 cubic, periodic and stoichiometric cells of 154 atoms, with no surface and no hydrogen of their own. A learned potential cooled each from a melt, at 10 K/ps from 1,900 to 700 K, at no pressure. r²SCAN relaxed the cells to zero pressure, though a cube keeps a shear stress of about 1 GPa, and aged them: it put a vacancy (neutral, and +2) or a proton at each O, or a hydride beside each metal atom, relaxed, undid that and relaxed again, and kept any form that was over 0.04 eV lower with no O–O or metal–metal bond. A wider search can still find lower ones. A sputtered or ALD film isn't made so, and its structure may differ.", "known_errors": {"levels": "At 30 sites of ten such defects in three compositions, r²SCAN's search was repeated with up to twice the starts and other random shakes. Of their 55 forms, 51 kept their energy within 0.05 eV. The other four differed by 0.3 to 0.5 eV (20 to 35% of r²SCAN's mean gap), two each way, so a search can miss a lower form. In cells four times as large, relaxed again in r²SCAN at the lower cutoff and with no new search, 55 formation energies moved by 0.13 eV, and 39 levels by 0.12 (root mean squares; both about 9% of that gap). Those of charged added O, of two holes and of two trapped electrons moved by up to 0.5. At the same structures, 16 r²SCAN levels differed in VASP by 0.04 eV, and 47 formation energies by 0.08 (root mean squares; 3 and 6% of that gap). From each method's conduction edge, 27 two-electron levels of added O, and of N, F or Cl in an O's place, lay on average 0.60 eV higher in r²SCAN than in the RPA with G₀W₀'s edge, and 0.42 higher in HSE06 (20 and 14% of G₀W₀'s gap). DD-PBE0's and HISS's differed from the RPA's by 2 and 4% of it (root mean squares)."}, "lab_check": {"levels": "No energy or level of this defect in an amorphous film was compared with a measurement, so those and their trends with composition are unchecked. We found no sound measured energy of a peroxide of In, Ga or Zn. In crystals, the enthalpies of making Li₂O₂, SrO₂ and BaO₂ from their metals' oxides and O₂ were compared with measured ones, at 298 K and with r²SCAN's harmonic modes. HSE06's were too high by 0.29 eV for each added O (a root mean square; 49% of their size), which misses our bar of 0.2 eV, DD-PBE0's by 49%, HISS's by 41% and r²SCAN's by 27%. HSE06's changes between metals were off by 17% of the measured changes, within our bar of 50%. HSE06's gap of amorphous InGaZnO₄ is 21% under measured ones, and DD-PBE0's and HISS's are 8 to 9% over."}, "density_g/cm³": 5.44, "sites": "16 in 8 cells, each an O that was chosen at random, apart from its cell's others", "of_which_are_in_a_lower_form_of_their_cell,_to_which_the_defect_led,_and_needn't_be_typical": 1, "of_which_had_their_hops_searched,_and_so_could_settle_lower": 16, "mean_gap_eV": {"r²SCAN": 1.44, "HSE06": 2.63, "DD-PBE0": 3.7, "HISS": 3.52, "HSE06, relaxed": 2.67}, "sites_with_a_form_from_r²SCAN's_search,_by_charge": {"0": 16, "−1": 16, "−2": 16}, "sites_with_both_even_charges,_by_the_stablest_at_the_conduction_edge": {"r²SCAN": {"−2": 16}, "HSE06": {"−2": 16}, "DD-PBE0": {"−2": 16}, "HISS": {"−2": 16}, "HSE06, relaxed": {"−2": 16}}, "the level (0/−2) from the conduction edge, in eV": {"sites": 16, "mean": {"HSE06": -1.24, "DD-PBE0": -1.69, "HISS": -1.64, "HSE06, relaxed": -1.26}, "standard_deviation": {"r²SCAN": 0.16, "HSE06": 0.16, "DD-PBE0": 0.16, "HISS": 0.2, "HSE06, relaxed": 0.16}, "least": {"r²SCAN": -1.26, "HSE06": -1.52, "DD-PBE0": -2.02, "HISS": -2.18, "HSE06, relaxed": -1.54}, "most": {"r²SCAN": -0.69, "HSE06": -0.93, "DD-PBE0": -1.4, "HISS": -1.4, "HSE06, relaxed": -0.94}}, "the level (0/−1) from the conduction edge, in eV": {"sites": 16, "mean": {"HSE06, relaxed": -0.84}, "standard_deviation": {"HSE06, relaxed": 0.32}, "least": {"HSE06, relaxed": -1.53}, "most": {"HSE06, relaxed": -0.36}}, "the level (−1/−2) from the conduction edge, in eV": {"sites": 16, "mean": {"HSE06, relaxed": -1.68}, "standard_deviation": {"HSE06, relaxed": 0.25}, "least": {"HSE06, relaxed": -2.0}, "most": {"HSE06, relaxed": -1.23}}, "the level (0/−2) over the valence edge, in eV": {"sites": 16, "mean": {"r²SCAN": 0.41, "HSE06": 1.39, "DD-PBE0": 2.01, "HISS": 1.88, "HSE06, relaxed": 1.41}, "standard_deviation": {"r²SCAN": 0.22, "HSE06": 0.22, "DD-PBE0": 0.22, "HISS": 0.24, "HSE06, relaxed": 0.22}, "least": {"r²SCAN": -0.07, "HSE06": 0.92, "DD-PBE0": 1.56, "HISS": 1.24, "HSE06, relaxed": 0.93}, "most": {"r²SCAN": 0.76, "HSE06": 1.71, "DD-PBE0": 2.31, "HISS": 2.12, "HSE06, relaxed": 1.73}}, "the level (0/−1) over the valence edge, in eV": {"sites": 16, "standard_deviation": {"HSE06, relaxed": 0.32}, "least": {"HSE06, relaxed": 1.34}, "most": {"HSE06, relaxed": 2.31}}, "the level (−1/−2) over the valence edge, in eV": {"sites": 16, "mean": {"HSE06, relaxed": 0.99}, "standard_deviation": {"HSE06, relaxed": 0.33}, "least": {"HSE06, relaxed": 0.52}, "most": {"HSE06, relaxed": 1.54}}, "the correlation energy U, which is the second electron's level less the first's, in eV": {"sites": 16, "mean": {"HSE06, relaxed": -0.84}, "standard_deviation": {"HSE06, relaxed": 0.47}, "least": {"HSE06, relaxed": -1.54}, "most": {"HSE06, relaxed": 0.17}}, "the formation energy at charge 0, in eV": {"sites": 16, "mean": {"r²SCAN": 0.76, "HSE06": 0.94, "DD-PBE0": 0.93, "HISS": 0.86, "HSE06, relaxed": 0.93}, "standard_deviation": {"r²SCAN": 0.23, "HSE06": 0.25, "DD-PBE0": 0.26, "HISS": 0.29, "HSE06, relaxed": 0.24}, "least": {"r²SCAN": 0.26, "HSE06": 0.39, "DD-PBE0": 0.35, "HISS": 0.24, "HSE06, relaxed": 0.39}, "most": {"r²SCAN": 1.05, "HSE06": 1.22, "DD-PBE0": 1.22, "HISS": 1.23, "HSE06, relaxed": 1.21}}, "the formation energy at charge −1, in eV": {"sites": 16, "mean": {"HSE06, relaxed": 0.1}, "standard_deviation": {"HSE06, relaxed": 0.29}, "least": {"HSE06, relaxed": -0.42}, "most": {"HSE06, relaxed": 0.63}}, "the formation energy at charge −2, in eV": {"sites": 15, "mean": {"r²SCAN": -1.29, "HSE06": -1.52, "DD-PBE0": -2.45, "HISS": -2.43}, "standard_deviation": {"r²SCAN": 0.3, "HSE06": 0.32, "DD-PBE0": 0.34, "HISS": 0.42, "HSE06, relaxed": 0.32}, "least": {"r²SCAN": -1.82, "HSE06": -2.11, "DD-PBE0": -3.06, "HISS": -3.21, "HSE06, relaxed": -2.14}, "most": {"r²SCAN": -0.78}}}